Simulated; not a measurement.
{"material": "amorphous Sb₄₀P₉Se₅₁", "nominal_atomic_percent": {"P": 9.0, "Sb": 40.0, "Se": 51.0}, "how_its_cells_were_made": "A learned potential (a NEP) cooled 6 melts of about 100 atoms (starting temperature 1200 K) at 0.7 K/ps, under 0.3 GPa, and another, PET-MAD, annealed them. VASP, in r²SCAN+rVV10 without spin, then relaxed each glass's atoms and volume at 0 K. The melts were cooled under a load, which was chosen to bring six trial glasses near their measured densities. So fast a quench leaves more disorder than a real glass has, and the composition may really crystallise or unmix.", "cell": "Number 2 of 6. One cell's values scatter about the glass's.", "atoms_in_the_cell": {"P": 9, "Sb": 41, "Se": 52}, "structure": {"method": "A learned potential's quench, last relaxed in r²SCAN+rVV10 by our DFT code.", "cubic_cell_side_angstrom": 14.51, "positions_angstrom": {"P": [[9.13, 4.36, 8.96], [11.59, 6.19, 4.88], [6.74, 6.53, 8.84], [12.79, 7.88, 5.45], [6.19, 4.97, 10.32], [8.81, 4.28, 6.77], [6.73, 4.85, 7.29], [14.25, 9.24, 13.09], [7.05, 3.44, 9.0]], "Sb": [[0.7, 5.42, 8.63], [9.06, 6.55, 5.33], [12.41, 4.78, 2.43], [0.23, 10.67, 11.03], [8.78, 8.37, 1.43], [13.35, 8.25, 1.51], [0.71, 11.27, 6.41], [3.23, 2.36, 10.93], [12.24, 9.8, 3.8], [12.11, 3.45, 11.1], [1.45, 4.21, 14.17], [3.64, 5.27, 11.02], [5.84, 9.82, 4.93], [4.35, 7.47, 8.18], [13.11, 1.04, 0.89], [6.69, 4.96, 1.88], [9.56, 13.82, 6.03], [8.25, 0.56, 9.66], [4.82, 1.09, 14.4], [9.12, 10.63, 7.52], [0.92, 7.5, 5.24], [4.17, 4.85, 3.44], [4.85, 12.38, 1.72], [8.77, 11.43, 10.34], [3.25, 1.37, 4.16], [5.76, 0.06, 3.49], [0.87, 1.24, 7.4], [9.46, 14.1, 2.31], [1.92, 7.93, 13.49], [12.64, 8.69, 7.96], [12.93, 14.31, 4.75], [5.57, 12.68, 7.49], [12.15, 4.35, 6.61], [11.84, 12.45, 13.86], [10.9, 9.13, 12.09], [9.8, 1.43, 13.06], [3.03, 13.82, 9.94], [6.1, 8.49, 13.64], [1.08, 11.64, 0.56], [4.34, 10.75, 11.4], [7.04, 4.61, 12.84]], "Se": [[8.16, 7.02, 13.09], [0.89, 13.49, 5.04], [9.46, 13.22, 13.52], [13.87, 1.76, 3.28], [5.79, 13.23, 13.98], [11.88, 12.93, 2.05], [12.11, 11.19, 11.02], [8.36, 12.39, 4.29], [10.54, 2.55, 9.1], [10.18, 4.24, 12.55], [8.81, 4.74, 3.34], [4.61, 5.35, 13.58], [4.86, 3.16, 5.24], [10.61, 1.96, 1.03], [0.87, 5.52, 12.0], [1.07, 8.34, 7.69], [3.6, 11.29, 8.9], [12.66, 11.26, 6.91], [2.96, 2.95, 2.11], [2.85, 8.58, 11.13], [7.57, 0.65, 7.08], [12.16, 0.99, 12.14], [13.01, 7.61, 12.1], [4.17, 0.42, 7.91], [6.74, 1.68, 1.67], [12.83, 1.08, 7.03], [3.36, 5.05, 8.0], [5.72, 1.89, 12.06], [10.05, 1.22, 4.28], [0.53, 2.86, 9.5], [6.66, 9.81, 7.41], [6.32, 7.56, 2.09], [12.27, 5.83, 8.7], [1.77, 1.89, 13.0], [2.53, 13.61, 1.5], [3.0, 9.96, 0.43], [11.15, 9.98, 0.07], [0.6, 13.78, 9.13], [0.26, 4.6, 6.15], [6.66, 12.95, 10.27], [7.47, 10.39, 0.27], [11.43, 6.62, 0.91], [0.78, 9.96, 4.09], [6.46, 9.36, 11.02], [4.14, 11.78, 5.3], [4.58, 7.56, 5.56], [10.26, 13.51, 9.54], [9.97, 8.25, 7.96], [13.42, 3.59, 0.06], [0.14, 6.11, 2.57], [1.1, 12.57, 12.57], [9.59, 9.19, 3.81]]}}, "density": {"method": "The volume that VASP's r²SCAN+rVV10 gave after the learned potential's quench.", "known_error": "It was about 4% under the measured density in 32 chalcogenide glasses and films.", "g_per_cm3": 5.1}, "thermal_conductivity": {"method": "Calculated by the harmonic theory of Allen and Feldman, in r²SCAN+rVV10 without spin, by our plane-wave PAW DFT code. That relaxed the cell's atoms again at its volume, to 0.003 eV/Å, and found its force constants by perturbation theory, at 300 eV and Γ. They were interpolated to 4×4×4 wavevectors, with the long-ranged forces of the Born charges. A mode's diffusivity sums its couplings to the others by the heat flux, and we gave that sum's delta function a Gaussian's standard deviation of 0.35 meV, which is four spacings of the lower half of the modes. The modes have Bose–Einstein statistics, and the structure is frozen at every temperature. Anharmonicity, the long free paths of sound waves, any electrons' heat and a film's interfaces are left out.", "known_error": "It usually reads low, and it failed its check on changes. For about 35 chalcogenide glasses and films at room temperature, it gave a median of about 0.75 of the measured value, and 0.6 to 1.15 for eight in ten. Most bulk selenides read about 0.7, as did Ge₂Sb₂Te₅, the best-measured film, while one laboratory's films and two Te-rich glasses mostly read high. It followed the changes among bulk Ge–Ga–Se glasses, but among like tellurides it did worse than assuming none. Other temperatures are unchecked, and many such glasses soften or crystallise below 600 K.", "at_300_k_w_per_m_k": 0.167, "along_x_y_and_z_at_300_k_w_per_m_k": [0.16, 0.193, 0.148], "by_temperature_w_per_m_k": {"100 K": 0.149, "150 K": 0.159, "200 K": 0.164, "250 K": 0.166, "300 K": 0.167, "400 K": 0.168, "500 K": 0.169, "600 K": 0.169}}, "dielectric_response": {"method": "Perturbation theory in r²SCAN+rVV10 by our DFT code, on one shifted k-point, with the ions' part from the harmonic modes at Γ. One soft mode can dominate that part in a cell.", "known_error": "These weren't checked against measurements, and defect levels in a quenched cell's gap can inflate them. In 99 chalcogenide cells the electronic constant was a median 6% above that of a method in VASP, and the static one 9%. In this cell, the program warned that the k-points may be too few for this response.", "electronic_dielectric_constant": 11.9, "static_dielectric_constant": 30.0, "mean_born_charges_e": {"P": -0.42, "Sb": 2.96, "Se": -2.26}}, "run_times": ["r²SCAN+rVV10 relaxation, perturbation theory with a field and Allen–Feldman sums in our DFT code (102 atoms): 1,216 s on 16 vCPUs (AMD EPYC)."]}